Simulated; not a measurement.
{"formula": "Sn2SiS4", "space_group": "P2_1/c", "property": "Seebeck coefficient against doping and temperature", "of": {"carriers": "holes"}, "method": {"name": "Boltzmann equation at a constant relaxation time, on HSE06's bands with spin–orbit coupling, as our own script fitted them to its levels and r²SCAN's", "program": "The DFT code and BoltzTraP2 26.3.1", "known_error": "In our only tests with gaps over 1 eV in r²SCAN, on three oxides and TiCoSb, whose gaps reach 2.2 eV, it fell short of all 14 measured coefficients, typically by a third. Our checks add no k-points between the lines that a note describes, so a value can occasionally be off by several times what they show, above all where many bands cross near an edge, as in a supercell."}, "notes": ["Each mass is that of one parabolic band with as many holes and the same conductivity or Seebeck coefficient.", "The values without an axis are for grains of all orientations side by side. In so low a symmetry the axes are the conductivity's principal ones, which are found anew at each doping and temperature.", "While one sign of carrier conducts, the coefficient depends on how the relaxation time changes with energy, and not on its length. The second set of values has scattering in proportion to the density of states, which in doped crystals missed measurements by more, nearly always falling short, and sometimes had the wrong sign.", "The highest power factor is sought among the dopings of 10¹⁷ to 10²¹ per cm³ that give the coefficient the carriers' own sign, and leave the Fermi level within 0.5 eV of the gap.", "Doping only moves the Fermi level in the static crystal's bands, which is crude at 10²¹ per cm³. Phonon drag and polarons are left out, and whether the crystal can be so doped or so heated isn't calculated.", "The remaining notes are on the crystal's structure and ground state.", "The gap in r²SCAN+rVV10 is typically 20 to 30% too narrow, by our tests."], "values": {"net_doping_per_cm3": [1e+18, 1e+19, 1e+20, 1e+21], "seebeck_coefficient_microvolt_per_K": {"300 K": [586, 390, 212, 81], "600 K": [696, 498, 304, 119], "900 K": [737, 539, 341, 147]}, "seebeck_coefficient_with_scattering_by_density_of_states_microvolt_per_K": {"300 K": [513, 316, 136, 49], "600 K": [622, 425, 233, 77], "900 K": [680, 482, 286, 105]}, "seebeck_coefficient_by_axis_microvolt_per_K": {"best conducting": {"300 K": [593, 397, 228, 88], "600 K": [712, 514, 318, 124], "900 K": [744, 545, 347, 146]}, "second": {"300 K": [570, 373, 186, 75], "600 K": [665, 467, 273, 104], "900 K": [715, 517, 320, 160]}, "third": {"300 K": [595, 398, 212, 64], "600 K": [693, 495, 300, 120], "900 K": [743, 545, 348, 134]}}, "conductivity_over_relaxation_time_1e18_per_ohm_m_s": {"300 K": [0.021, 0.2, 1.9, 18], "600 K": [0.017, 0.17, 1.7, 15], "900 K": [0.015, 0.15, 1.4, 13]}, "conductivity_over_relaxation_time_by_axis_1e18_per_ohm_m_s": {"best conducting": {"300 K": [0.03, 0.3, 2.8, 34], "600 K": [0.029, 0.29, 2.9, 28], "900 K": [0.025, 0.25, 2.5, 23]}, "second": {"300 K": [0.019, 0.19, 1.7, 10], "600 K": [0.013, 0.13, 1.2, 8.9], "900 K": [0.0095, 0.095, 0.93, 7.6]}, "third": {"300 K": [0.012, 0.12, 1.2, 10], "600 K": [0.01, 0.1, 1.0, 8.8], "900 K": [0.0087, 0.087, 0.86, 7.3]}}, "fermi_level_below_the_valence_band_top_eV": {"300 K": [-0.11, -0.05, 0.02, 0.14], "600 K": [-0.29, -0.17, -0.04, 0.12], "900 K": [-0.49, -0.31, -0.13, 0.08]}, "conductivity_mass_in_electron_masses": {"300 K": [1.4, 1.4, 1.5, 1.6], "600 K": [1.6, 1.6, 1.6, 1.8], "900 K": [1.9, 1.9, 2.0, 2.2]}, "seebeck_mass_in_electron_masses": {"300 K": [2.1, 2.1, 2.3, 2.8], "600 K": [2.4, 2.4, 2.4, 2.2], "900 K": [2.2, 2.2, 2.2, 2.0]}, "highest_power_factor_over_relaxation_time_1e10_W_per_m_K2_s": {"300 K": 14, "600 K": 25, "900 K": 29}, "doping_at_that_power_factor_per_cm3": {"300 K": 6e+20, "600 K": 5e+20, "900 K": 6e+20}, "seebeck_coefficient_at_that_power_factor_microvolt_per_K": {"300 K": 115, "600 K": 168, "900 K": 186}, "gap_of_these_bands_eV": 2.54}, "structure": {"cell": {"a": 8.238, "b": 8.309, "c": 11.225, "beta": 117.19}, "sites": [["Sn", "4e", 0.0059, 0.2409, 0.3932], ["Sn", "4e", 0.4503, 0.1519, 0.6955], ["Si", "4e", 0.2946, 0.7152, 0.48], ["S", "4e", 0.0652, 0.6313, 0.9139], ["S", "4e", 0.2469, 0.5364, 0.599], ["S", "4e", 0.3037, 0.6199, 0.3058], ["S", "4e", 0.4516, 0.1792, 0.3961]], "relaxed_in": "r²SCAN+rVV10", "starting_structure": "a calculated one from the Materials Project"}, "ground_state": {"method": "r²SCAN+rVV10", "program": "dft", "energy_above_hull_meV_per_atom": 6, "magnetic_order": "none"}, "notes_on_the_results": {"notes": ["The bands are r²SCAN's, corrected by a fit to HSE06's own levels at 34 k-points. Near the edges the fit misses a point that is left out of it by about 4 meV, on average.", "The bands have a gap of 2.54 eV, against a gap of 2.18 eV in r²SCAN with spin–orbit coupling.", "Within 0.3 eV of their top, the valence bands have maxima at a point near k = (0.54, 0, −0.15) (2 valleys) and at the zone-boundary point k = (0.5, 0, 0) (one valley, 0.09 eV lower). Here k is in the reciprocal axes of the conventional cell. Valleys with a barrier of under 15 meV between them count as one. Where two bands cross, the interpolation can make the crossing look like a valley.", "The sums count the calculated bands' states within 1.2 eV of the band edges, with BoltzTraP2's limit on the Fermi function's argument (fd._FD_XMAX) set to 60. For the second set, our script finds the mean squared velocity at each energy in bins of 0.005 meV, on up to eight randomly shifted k-meshes.", "BoltzTraP2 interpolated the bands from 1,759 k-points that symmetry leaves distinct, and misses further points near the edges by about 1 meV. The crystal's lattice planes lie up to 10.0 Å apart, so each k-point near a band edge was put on a line of 16 across the zone, at right angles to those planes. As a check, the sums were repeated with lines of half as many, and with a Fourier series that is smoother from one line to the next, each time with other random shifts. That changes the given tables of Seebeck coefficients and conductivities by 2% or less, with a coefficient's size taken as at least 86 μV/K and at most 500."]}, "run_times": {"this_property": ["r²SCAN single point (28 atoms, 18 k-points): 15 s on 4 vCPUs (AMD EPYC).", "r²SCAN single point (28 atoms, 60 k-points): 10 s on 16 vCPUs (AMD EPYC).", "r²SCAN single point with band energies, 5 runs (28 atoms, 18 k-points): from 9 s (bands at 10 k-points) to 20 s (bands at 52 k-points) on 16 vCPUs (AMD EPYC), summing to 64 s.", "r²SCAN+SOC single point with band energies, 11 runs (28 atoms, 18 k-points): from 20 s (bands at 5 k-points) to 1.8 min (bands at 60 k-points) on 16 vCPUs (AMD EPYC), summing to 12 min.", "Gaussian-process model of a hybrid's correction to the bands, 3 runs: 3 to 4 s each on 4 vCPUs (AMD EPYC), summing to 11 s.", "HSE06+SOC single point with band energies, 4 runs (28 atoms, 6 k-points, light settings): from 2.0 min (bands at 6 k-points) to 2.5 min (bands at 9 k-points) on 32 vCPUs (AMD EPYC), summing to 9.0 min.", "r²SCAN+SOC single point with band energies, 21 runs (28 atoms, 18 k-points): from 93 s to 8.8 min (both of those: bands at 67 k-points) on 16 vCPUs (Intel Xeon), summing to 64 min.", "BoltzTraP2, band interpolation and Boltzmann transport, 3 runs (28 atoms, 19 bands): from 23 s to 38 s (both of those: 1,759 irreducible k-points) on 4 vCPUs (AMD EPYC), summing to 84 s.", "BoltzTraP2, band interpolation and search for valleys (28 atoms, 19 bands, 373 irreducible k-points): 3 s on 4 vCPUs (AMD EPYC).", "Together these used 26 vCPU-hours."]}}